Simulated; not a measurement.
{"formula": "Rb2NaYF6", "space_group": "Fm-3m", "property": "surface energy and band edges", "of": {"face": "(1 0 0)", "termination": "half a plane of Rb2F2, with NaYF4 at 2.18 Å beneath it as cut"}, "method": {"name": "r²SCAN on a slab, with HSE06 for the band edges that are marked so", "program": "dft", "known_error": "In our tests on ten faces, ionisation energies were on average 0.4 eV off in HSE06 and 0.8 in r²SCAN, and up to 1.1 and 1.7 too low (MgO), and seven faces' affinities 0.3 and 0.4 eV off on average, and up to 0.9 and 1.2; the surface energy is untested."}, "notes": ["The band edges are the crystal's own, and leave out the face's states in the gap.", "The cut leaves half of one plane on each side, and a face that ends in a whole plane can have very different values.", "The cut breaks 30.8 Rb–F (3.12 Å) and 5.1 Na–F (2.25 Å) bonds per nm², for the two new faces together.", "The slab is bare and stoichiometric. A learned potential (PET-OMat) chose its cut and starting positions, from which r²SCAN relaxed it, with its middle held. A reconstruction may have been missed.", "The remaining notes are on the crystal's structure and ground state.", "The gap of a halide in r²SCAN is typically 25 to 35% too narrow, by our tests."], "caution": "Some of these results are doubtful; see the notes after them.", "structure": {"cell": {"a": 8.829}, "sites": [["Rb", "8c", 0.25, 0.25, 0.25], ["Na", "4a", 0, 0, 0], ["Y", "4b", 0.5, 0.5, 0.5], ["F", "24e", 0.2554, 0, 0]], "relaxed_in": "r²SCAN", "starting_structure": "a measured one from the Crystallography Open Database", "slab": {"atoms": 50, "thickness_A": 22.1, "surface_cell": {"a": 6.24, "b": 6.24, "gamma": 90.0}}}, "values": {"surface_energy_J_per_m2": 0.4, "ionisation_energy_eV": 7.4, "electron_affinity_eV": -0.2, "ionisation_energy_hse06_eV": 8.49, "electron_affinity_hse06_eV": -0.35, "filled_surface_states_above_valence_top_eV": 0.19, "tensile_surface_stress_averaged_over_directions_N_per_m": 0.4, "outer_atoms_move_out_from_slab_middle_A": {"F": 0.09, "Rb": -0.25}}, "ground_state": {"method": "r²SCAN", "program": "dft", "energy_above_hull_meV_per_atom": 3, "magnetic_order": "none"}, "notes_on_the_results": {"notes": ["The slab's lowest empty level lies 0.6 eV below the crystal's conduction band. It isn't counted as a state of the face, since it is bound by under 0.7 eV, if at all, and so probably spreads into the vacuum.", "The gap is wider than any in our tests, so the band edges may be off by more than in those."]}, "run_times": {"this_property": ["The learned potential PET-OMat, first guess at the structure, which DFT may not use (10 atoms): 12 s on 4 vCPUs (Intel Xeon).", "The learned potential PET-OMat, screening and relaxations of candidate slabs, 3 runs (at most 128 atoms): from 76 s (1 face) to 4.3 min (8 faces) on 16 vCPUs, summing to 9.6 min.", "r²SCAN relaxation in a fixed cell, 5 runs (cell with vacuum): from 17 s (30 atoms, 9 k-points, 5 steps) to 87 s (80 atoms, 6 k-points, 7 steps) on 16 vCPUs (Intel Xeon), summing to 3.5 min.", "r²SCAN single point, 3 runs (cell with vacuum): from 16 s (30 atoms, 4 k-points) to 42 s (30 atoms, 16 k-points) on 4 vCPUs (Intel Xeon), summing to 99 s.", "r²SCAN single point, 5 runs (cell with vacuum): from 19 s (60 atoms, 4 k-points) to 56 s (80 atoms, 8 k-points) on 16 vCPUs (Intel Xeon), summing to 3.4 min.", "r²SCAN single point, 4 runs: from 5 s (10 atoms, 96 k-points) to 47 s (40 atoms, 12 k-points, cell with vacuum) on 4 vCPUs, summing to 69 s.", "r²SCAN single point with band energies, 3 runs (cell with vacuum): from 41 s (50 atoms, 16 k-points, bands at 16 k-points) to 2.3 min (80 atoms, 8 k-points, bands at 14 k-points) on 16 vCPUs (Intel Xeon), summing to 4.2 min.", "r²SCAN single point with band energies, 2 runs (10 atoms, bands at 1 k-point): 5 s (3×3×3 k-mesh) and 5 s (4×4×4 k-mesh) on 4 vCPUs (Intel Xeon).", "HSE06 single point (10 atoms, 3×3×3 k-mesh): 10 s on 16 vCPUs (Intel Xeon).", "HSE06 single point, 3 runs (4 k-points, cell with vacuum): from 33 s (30 atoms) to 1.7 min (60 atoms) on 16 vCPUs (Intel Xeon), summing to 3.2 min.", "r²SCAN relaxation in a fixed cell (40 atoms, 6 k-points, cell with vacuum, 5 steps): 57 s on 4 vCPUs (Intel Xeon 6975P-C).", "Together these used 6.6 vCPU-hours.", "These runs were for 3 cuts of its faces together."]}}